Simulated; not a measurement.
{"formula": "Rh2Pt2Cu", "space_group": "C2/m", "property": "relaxed structure and formation energy", "method": {"name": "r²SCAN", "program": "dft", "known_error": "On alloys and other crystals with few anions or none in our tests, it missed measured formation enthalpies by 0.05 eV per atom and volumes by 1.5% on average. Its competing phases and elements may have used any of our builds. Put on one zero, their energies agreed within 0.13 meV per atom in nine of ten, but about one magnetic run in fifty ended in another state."}, "notes": ["A learned potential took the relaxation's first steps, and DFT finished it. No distortion of lower symmetry was looked for, except any that an order of spins or orbitals brings, so the crystal may be unstable against one.", "The values with spin–orbit coupling rest on a further run, with no atom moved. All the others leave it out.", "The hull is built from a list of measured and predicted phases of these elements, in the same method. Most of those were relaxed by a learned potential and then loosely by DFT, which in a few left the potential's cell as it was.", "In our tests the cohesive energies of 22 transition metals missed by 0.4 eV per atom on average, and a compound carries its elements' errors in proportion.", "The states at the Fermi level are averaged over about 0.1 eV.", "The formation energy is relative to fcc Rh, fcc Pt and fcc Cu.", "Our list of phases has no other structure of this formula, so none was compared."], "values": {"formation_energy_eV_per_atom": -0.051, "energy_above_hull_meV_per_atom": 46, "cohesive_energy_eV_per_atom": 5.28, "band_gap_eV": 0.0, "states_at_fermi_level_per_eV_per_atom": 1.22, "unenhanced_sommerfeld_coefficient_mJ_per_K2_per_mol_of_atoms": 2.87, "density_g_per_cm3": 15.68, "volume_Å3_per_atom": 13.97, "magnetic_order": "none", "formation_energy_with_spin_orbit_eV_per_atom": -0.051, "band_gap_with_spin_orbit_eV": 0.0, "states_at_fermi_level_with_spin_orbit_per_eV_per_atom": 1.24, "dimensions_of_bonding": 3, "is_polar": false, "nearest_neighbours_Å": {"Rh–Cu": 2.65, "Pt–Pt": 2.68}, "neighbours": {"Rh": "3 Cu (1 at 2.65 and 2 at 2.74 Å), 3 Rh (2 at 2.65 and 1 at 2.69 Å) and 6 Pt (3 at 2.70, 1 at 2.73 and 2 at 2.74 Å) [cuboctahedron]", "Pt": "3 Pt (2 at 2.68 and 1 at 2.77 Å), 3 Cu (2 at 2.68 and 1 at 2.70 Å) and 6 Rh (3 at 2.70, 1 at 2.73 and 2 at 2.74 Å) [cuboctahedron]", "Cu": "6 Rh (2 at 2.65 and 4 at 2.74 Å) and 6 Pt (4 at 2.68 and 2 at 2.70 Å) [cuboctahedron]"}, "shortest_distances_of_other_pairs_Å": {"Cu–Cu": 3.83}, "lowest_mixture_of_other_formulas": [{"formula": "RhPt2Cu", "space_group": "Cmmm", "share_of_atoms": 0.8, "formation_energy_eV_per_atom": -0.12, "structure_is_from": "Alexandria"}, {"formula": "Rh", "share_of_atoms": 0.2}], "energy_above_that_mixture_meV_per_atom": 46}, "structure": {"cell": {"a": 8.511, "b": 3.83, "c": 6.027, "beta": 134.66}, "sites": [["Rh", "4i", 0.1954, 0, 0.588], ["Pt", "4i", 0.3981, 0, 0.1935], ["Cu", "2a", 0, 0, 0]], "relaxed_in": "r²SCAN", "before_relaxation": {"source": "a calculated one from the Alexandria database", "space_group": "C2/m", "cell": {"a": 8.609, "b": 3.879, "c": 6.097, "beta": 134.82}, "sites": [["Rh", "4i", 0.1957, 0, 0.5887], ["Pt", "4i", 0.398, 0, 0.1942], ["Cu", "2a", 0, 0, 0]]}}, "notes_on_the_results": {"notes": ["No lower state came from starting with parallel or opposed spins."]}, "run_times": {"relaxation_and_ground_state": ["The learned potential PET-MAD, first guess at the structure, which DFT may not use (5 atoms): 16 s on 4 vCPUs (AMD EPYC).", "r²SCAN single point, 12 runs (5 atoms): from 12 s (500 k-points, light settings) to 54 s (500 k-points, spin-polarised, light settings) on 4 vCPUs (Intel Xeon), summing to 6.0 min.", "r²SCAN single point, 6 runs (10 atoms, spin-polarised, light settings): from 13 s (250 k-points) to 25 s (240 k-points) on 16 vCPUs (Intel Xeon), summing to 1.9 min.", "r²SCAN relaxation (5 atoms, 600 k-points, 5 steps): 11 s on 16 vCPUs (Intel Xeon).", "r²SCAN single point with band energies (5 atoms, 640 k-points, bands at 807 k-points): 15 s on 16 vCPUs (Intel Xeon).", "r²SCAN single point with density of states (5 atoms, 300 k-points, 2,400-point k-mesh for the density of states): 10 s on 16 vCPUs (Intel Xeon).", "r²SCAN+SOC single point with density of states (5 atoms, 300 k-points, 2,400-point k-mesh for the density of states): 36 s on 16 vCPUs (Intel Xeon).", "Together these used 74 vCPU-minutes."]}}